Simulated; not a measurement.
{"formula": "Ti8C4N3", "space_group": "C2/m", "property": "orbital make-up of the electronic states", "method": {"name": "r²SCAN, with Löwdin's projections of the states", "program": "our DFT code", "known_error": "In our tests on 61 crystals, our DFT code and VASP agreed within 0.05 eV on a centre and 1 point on a share nine times in ten, but another choice of orbitals often changes a share by 10 to 60% of itself, and typically moves a centre by 0.1 eV, or by 0.3 for an early metal's d and 0.7 for a metal's p."}, "notes": ["Our DFT code projects the states on free atoms' orbitals, made orthogonal by Löwdin's method, and our own script averages over energy, so counts and shares are approximate.", "A shell's centre is the mean energy of the middle 80% of its filled states, over all its element's atoms, and its marks are the means around their 10% and 90% points. Its count includes its share of the bonds, so a formally empty shell has one too.", "What a shell has below the lowest energy that is counted, as in the 2s bands of N, O and F, is left out, so its count can be short.", "Energies are from the Fermi level, and states are counted down to −12 eV. A shell may have gaps between its marks, so its centre is a mean and needn't be a level. Weight in a distant band can pull a mark far out, and the centre too.", "Densities of states are of both spins, and are converged to about 5%, except beside narrow peaks and in dips. Those at the Fermi level are averaged over about 0.1 eV, so beside a steep edge they take in its tail.", "The rest of the states lies in shells that aren't named, such as most elements' outer s, or in no orbital, as between the atoms. Most metals' empty p shells aren't projected on, so their neighbours' counts and shares take in part of that weight."], "structure": {"cell": {"a": 8.553, "b": 8.566, "c": 6.044, "beta": 134.91}, "sites": [["Ti", "4g", 0, 0.2473, 0], ["Ti", "4h", 0, 0.2569, 0.5], ["Ti", "4i", 0.2575, 0, 0.4997], ["Ti", "4i", 0.2576, 0, 0.0117], ["C", "2a", 0, 0, 0], ["C", "2d", 0, 0.5, 0.5], ["C", "4e", 0.25, 0.25, 0], ["N", "2b", 0, 0.5, 0], ["N", "4f", 0.25, 0.25, 0.5]], "relaxed_in": "r²SCAN", "starting_structure": "a calculated one from the Alexandria database"}, "values": {"filled_shells": {"Ti 3d": {"electrons_per_atom": 2.6, "centre_eV": -3.31, "lower_mark_eV": -7.1, "upper_mark_eV": -0.6}, "C 2p": {"electrons_per_atom": 3.4, "centre_eV": -3.63, "lower_mark_eV": -5.5, "upper_mark_eV": -2.1}, "N 2p": {"electrons_per_atom": 4.2, "centre_eV": -4.95, "lower_mark_eV": -6.3, "upper_mark_eV": -3.1}}, "states_at_the_fermi_level_per_eV_per_atom": 0.29, "mean_states_per_eV_per_atom_in_ranges_from_the_fermi_level": {"−1.5 to 0 eV": 0.31, "−0.3 to 0 eV": 0.36, "0 to 0.3 eV": 0.27, "0 to 1.5 eV": 0.46}, "shares_at_the_fermi_level_percent": {"Ti 3d": 83, "C 2p": 8, "N 2p": 6, "the rest": 3}, "states_at_the_fermi_level_per_eV_per_atom_of_its_element": {"Ti 3d": 0.45, "C 2p": 0.091, "N 2p": 0.087}}, "ground_state": {"method": "r²SCAN", "program": "our DFT code", "energy_above_hull_meV_per_atom": 30, "magnetic_order": "none"}, "notes_on_the_results": {"notes": ["Within 1.5 eV of the Fermi level the density of states, per eV and atom and averaged over about 0.1 eV, is highest (0.75) at the upper end of that range. Within 1.5 eV of the Fermi level it is lowest (0.15) at −1.15 eV."]}, "run_times": {"this_property": ["Our DFT code, r²SCAN single point with density of states (15 atoms, 392 k-points, 2,535-point k-mesh for the density of states): 45 s on 16 vCPUs (AMD EPYC)."]}}